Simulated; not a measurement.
{"formula": "Ca3Pd2In3Ge", "space_group": "P-62m", "property": "Bader charges", "method": {"name": "r²SCAN, with Bader's analysis of the density", "program": "our DFT code", "known_error": "In our tests on over 100 crystals, our DFT code's and VASP's mean charges of an element differed by 0.01 e in the median, and by about 0.3 e at most, in perchlorates, where our DFT code's match a calculation with all the electrons."}, "notes": ["A Bader charge is not an oxidation state: in a salt it's usually smaller, and in an alloy it also counts how the atoms share the space.", "Our own script averages the atoms' charges, and gives any maximum of the density on a bond between two like atoms of a non-metal or metalloid to those atoms.", "Electrons between the atoms, as in an electride, count as an atom's unless the density has a maximum there."], "values": {"mean_charges_e": {"Ca": 1.37, "Pd": -1.31, "In": -0.14, "Ge": -1.07}, "mean_basin_volumes_Å3": {"Ca": 14.2, "Pd": 29.8, "In": 26.5, "Ge": 26.0}}, "structure": {"cell": {"a": 7.649, "c": 4.101}, "sites": [["Ca", "3f", 0.4036, 0, 0], ["Pd", "2d", "1/3", "2/3", 0.5], ["In", "3g", 0.7333, 0, 0.5], ["Ge", "1a", 0, 0, 0]], "relaxed_in": "r²SCAN", "starting_structure": "a calculated one from the Open Quantum Materials Database"}, "ground_state": {"method": "r²SCAN", "program": "our DFT code", "energy_above_hull_meV_per_atom": 89, "magnetic_order": "none"}, "run_times": {"this_property": ["Our DFT code, r²SCAN single point with Bader charges (9 atoms, 588 k-points): 21 s on 4 vCPUs (AMD EPYC)."]}}